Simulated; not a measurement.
{"series": "Capture at the (-1/-2) level of Li_Ga in wurtzite GaN, alone and with a neighbouring defect", "what_changes": "the neighbour", "about": "These values are gathered from the members' own records, and the series may have further members that aren't given here. A pair of members is compared in the methods that have both. The methods disagree on it if two put it in opposite orders, each by more than any stated margin, and it's otherwise too close to tell if one is within that margin. Signs are counted likewise. A percentage is null where the mean size is within the margin. Agreement between methods doesn't show that they're right.", "quantities": [{"quantity": "the level above the valence band, in eV", "methods_and_checks": ["DFT, in supercells of 120 to 224 sites, with the screened hybrid HSE06, r²SCAN with 1/ε∞ of exact exchange (DD-r²SCAN), the middle-range hybrid HISS and plain r²SCAN. Each has its own band edges and its own curves, along the line between the two charges' minima. A small v is a vacancy. HSE06's levels passed their lab check, missing 55 measured ones, mostly in Si, Ge and GaN, by 0.13 eV on average (10% of the gap), while HISS's and r²SCAN's failed it. HSE06's differences within a host missed by 0.14 eV, nearly their own mean size, its only three in oxides were about 0.4 eV too shallow, and no gate oxide or silicon nitride was checked."], "members": [{"member": "Li_Ga", "note": "Its own record has further notes.", "HSE06": 1.17, "DD-r²SCAN": 1.45, "HISS": 1.59}, {"member": "Be_Ga–Li_Ga", "note": "-1 is never the stable charge.", "HSE06": 0.96, "DD-r²SCAN": 1.24, "HISS": 1.36}, {"member": "B_Ga–Li_Ga", "HSE06": 1.39, "DD-r²SCAN": 1.68, "HISS": 1.84, "r²SCAN": 0.88}, {"member": "Li_Ga–F_i", "note": "Its own record has further notes.", "HSE06": 2.16, "DD-r²SCAN": 2.12, "HISS": 2.46, "r²SCAN": 1.37}, {"member": "Li_Ga–Mg_Ga", "note": "Its own record has further notes.", "HSE06": 0.99, "HISS": 1.41, "r²SCAN": 0.57}, {"member": "Al_Ga–Li_Ga", "note": "Its own record has further notes.", "HSE06": 1.16, "DD-r²SCAN": 1.45, "HISS": 1.59}, {"member": "Li_Ga–P_N", "HSE06": 1.93, "DD-r²SCAN": 2.17, "HISS": 2.27}, {"member": "Ca_Ga–Li_Ga", "note": "-1 is never the stable charge. Its own record has further notes.", "HSE06": 1.0, "DD-r²SCAN": 1.29, "HISS": 1.42, "r²SCAN": 0.58}, {"member": "Li_Ga–Sc_Ga", "HSE06": 1.13, "DD-r²SCAN": 1.42, "HISS": 1.55}, {"member": "Li_Ga–Mn_Ga", "HSE06": 1.83, "DD-r²SCAN": 1.95, "HISS": 1.83, "r²SCAN": 1.7}, {"member": "Fe_Ga–Li_Ga", "note": "Its own record has further notes.", "HSE06": 1.29, "DD-r²SCAN": 1.53, "HISS": 1.64, "r²SCAN": 1.1}, {"member": "Li_Ga–Zn_Ga", "note": "Its own record has further notes.", "HSE06": 1.03, "DD-r²SCAN": 1.31, "HISS": 1.44}, {"member": "As_N–Li_Ga", "HSE06": 2.14, "DD-r²SCAN": 2.36, "HISS": 2.45, "r²SCAN": 1.68}, {"member": "Cd_Ga–Li_Ga", "note": "-1 is never the stable charge. Its own record has further notes.", "HSE06": 1.0}, {"member": "In_Ga–Li_Ga", "note": "Its own record has further notes.", "HSE06": 1.19, "DD-r²SCAN": 1.47, "HISS": 1.6}]}, {"quantity": "the mean of the two charges' relaxation energies, in eV", "methods_and_checks": ["DFT, in supercells of 120 to 224 sites, with the screened hybrid HSE06, r²SCAN with 1/ε∞ of exact exchange (DD-r²SCAN), the middle-range hybrid HISS and plain r²SCAN. Each has its own band edges and its own curves, along the line between the two charges' minima. A small v is a vacancy. These missed their lab check: 20 in HSE06, mostly in GaN, were too large by 0.17 eV on average (53% of their mean), as an offset and not a factor, though changes within a host were good to 28%."], "members": [{"member": "Li_Ga", "note": "Its own record has further notes. r²SCAN's rests on an extended curve.", "HSE06": 0.68, "HISS": 0.87, "r²SCAN": 0.42}, {"member": "Be_Ga–Li_Ga", "note": "-1 is never the stable charge. HSE06's, DD-r²SCAN's and r²SCAN's rest on an extended curve.", "DD-r²SCAN": 0.73, "HISS": 0.87}, {"member": "B_Ga–Li_Ga", "note": "r²SCAN's rests on an extended curve.", "HSE06": 0.78, "HISS": 0.94, "r²SCAN": 0.57}, {"member": "Li_Ga–F_i", "note": "Its own record has further notes. HSE06's, DD-r²SCAN's, HISS's and r²SCAN's rest on an extended curve.", "HSE06": 3.14, "DD-r²SCAN": 3.2, "HISS": 3.77}, {"member": "Li_Ga–Mg_Ga", "note": "Its own record has further notes. HSE06's and DD-r²SCAN's rest on an extended curve."}, {"member": "Al_Ga–Li_Ga", "note": "Its own record has further notes. r²SCAN's rests on an extended curve.", "HISS": 0.88, "r²SCAN": 0.48}, {"member": "Li_Ga–P_N", "HSE06": 0.5}, {"member": "Ca_Ga–Li_Ga", "note": "-1 is never the stable charge. Its own record has further notes. HSE06's and DD-r²SCAN's rest on an extended curve.", "HSE06": 0.64}, {"member": "Li_Ga–Sc_Ga", "note": "r²SCAN's rests on an extended curve.", "r²SCAN": 0.39}, {"member": "Li_Ga–Mn_Ga", "DD-r²SCAN": 0.68}, {"member": "Fe_Ga–Li_Ga", "note": "Its own record has further notes.", "HSE06": 0.5, "HISS": 0.68}, {"member": "Li_Ga–Zn_Ga", "note": "Its own record has further notes. HSE06's and DD-r²SCAN's rest on an extended curve."}, {"member": "As_N–Li_Ga", "HSE06": 0.5, "HISS": 0.58}, {"member": "Cd_Ga–Li_Ga", "note": "-1 is never the stable charge. Its own record has further notes. HSE06's and DD-r²SCAN's rest on an extended curve.", "HSE06": 0.64, "HISS": 0.86}, {"member": "In_Ga–Li_Ga", "note": "Its own record has further notes.", "r²SCAN": 0.39}]}, {"quantity": "the classical barrier to capturing an electron, in eV, where the level is in the gap and the curves give one under 2.5", "methods_and_checks": ["DFT, in supercells of 120 to 224 sites, with the screened hybrid HSE06, r²SCAN with 1/ε∞ of exact exchange (DD-r²SCAN), the middle-range hybrid HISS and plain r²SCAN. Each has its own band edges and its own curves, along the line between the two charges' minima. A small v is a vacancy. These missed their lab check: half of 16 in HSE06 were 0.12 to 2.3 eV where the measured activation energy is under 0.09, so a high one doesn't show that the real capture is slow."], "members": [{"member": "Li_Ga", "note": "Its own record has further notes."}, {"member": "Be_Ga–Li_Ga", "note": "-1 is never the stable charge. HSE06's, DD-r²SCAN's, HISS's and r²SCAN's rest on an extended curve."}, {"member": "B_Ga–Li_Ga"}, {"member": "Li_Ga–F_i", "note": "Its own record has further notes."}, {"member": "Li_Ga–Mg_Ga", "note": "Its own record has further notes. HSE06's, DD-r²SCAN's, HISS's and r²SCAN's rest on an extended curve."}, {"member": "Al_Ga–Li_Ga", "note": "Its own record has further notes."}, {"member": "Li_Ga–P_N", "r²SCAN": 0.09}, {"member": "Ca_Ga–Li_Ga", "note": "-1 is never the stable charge. Its own record has further notes. HSE06's, DD-r²SCAN's, HISS's and r²SCAN's rest on an extended curve."}, {"member": "Li_Ga–Sc_Ga"}, {"member": "Li_Ga–Mn_Ga", "r²SCAN": 0.0}, {"member": "Fe_Ga–Li_Ga", "note": "Its own record has further notes."}, {"member": "Li_Ga–Zn_Ga", "note": "Its own record has further notes. HSE06's, DD-r²SCAN's, HISS's and r²SCAN's rest on an extended curve."}, {"member": "As_N–Li_Ga", "r²SCAN": 0.03}, {"member": "Cd_Ga–Li_Ga", "note": "-1 is never the stable charge. Its own record has further notes. HSE06's, DD-r²SCAN's, HISS's and r²SCAN's rest on an extended curve."}, {"member": "In_Ga–Li_Ga", "note": "Its own record has further notes."}]}, {"quantity": "the classical barrier to capturing a hole, in eV, where the level is in the gap and the curves give one under 2.5", "methods_and_checks": ["DFT, in supercells of 120 to 224 sites, with the screened hybrid HSE06, r²SCAN with 1/ε∞ of exact exchange (DD-r²SCAN), the middle-range hybrid HISS and plain r²SCAN. Each has its own band edges and its own curves, along the line between the two charges' minima. A small v is a vacancy. These missed their lab check: half of 16 in HSE06 were 0.12 to 2.3 eV where the measured activation energy is under 0.09, so a high one doesn't show that the real capture is slow."], "members": [{"member": "Li_Ga", "note": "Its own record has further notes. HSE06's and HISS's rest on an extended curve."}, {"member": "Be_Ga–Li_Ga", "note": "-1 is never the stable charge. HSE06's, DD-r²SCAN's, HISS's and r²SCAN's rest on an extended curve."}, {"member": "B_Ga–Li_Ga", "note": "HSE06's is 0.2 to 0.3, by where the extension begins. DD-r²SCAN's, HISS's and r²SCAN's rest on an extended curve."}, {"member": "Li_Ga–F_i", "note": "Its own record has further notes.", "HSE06": 0.0, "DD-r²SCAN": 0.01, "HISS": 0.03, "r²SCAN": 0.01}, {"member": "Li_Ga–Mg_Ga", "note": "Its own record has further notes. HSE06's, DD-r²SCAN's, HISS's and r²SCAN's rest on an extended curve."}, {"member": "Al_Ga–Li_Ga", "note": "Its own record has further notes. HSE06's, HISS's and r²SCAN's rest on an extended curve.", "r²SCAN": 0.08}, {"member": "Li_Ga–P_N", "note": "HSE06's, DD-r²SCAN's, HISS's and r²SCAN's rest on an extended curve."}, {"member": "Ca_Ga–Li_Ga", "note": "-1 is never the stable charge. Its own record has further notes. HSE06's, DD-r²SCAN's, HISS's and r²SCAN's rest on an extended curve."}, {"member": "Li_Ga–Sc_Ga", "note": "HSE06's is 0.2 to 0.3, by where the extension begins. HISS's and r²SCAN's rest on an extended curve."}, {"member": "Li_Ga–Mn_Ga", "note": "HSE06's, DD-r²SCAN's, HISS's and r²SCAN's rest on an extended curve."}, {"member": "Fe_Ga–Li_Ga", "note": "Its own record has further notes. HSE06's, DD-r²SCAN's and HISS's rest on an extended curve."}, {"member": "Li_Ga–Zn_Ga", "note": "Its own record has further notes. HSE06's, DD-r²SCAN's, HISS's and r²SCAN's rest on an extended curve."}, {"member": "As_N–Li_Ga", "note": "HSE06's, DD-r²SCAN's, HISS's and r²SCAN's rest on an extended curve."}, {"member": "Cd_Ga–Li_Ga", "note": "-1 is never the stable charge. Its own record has further notes. HSE06's and HISS's rest on an extended curve. In r²SCAN the carrier moves to other atoms on the way to the valence band, and the curves follow it."}, {"member": "In_Ga–Li_Ga", "note": "Its own record has further notes. HSE06's is 0.1 to 0.4, by where the extension begins. HISS's and r²SCAN's rest on an extended curve. In HSE06 the range of the hole's barrier includes an extension from a point at which two orbitals seem to mix, which tends to be too high."}]}]}